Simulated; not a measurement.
{"fragment": "Co(CH2CHCH2)(CO)3", "formula": "CoC6H5O3", "covered_by": "Cl*, 10 in the cell, or 6.4 a nm²", "face": "CoSi(100)", "about": "Part of a network of reactions for the thermal atomic layer deposition of CoSi on itself. The slab was cut from the crystal at rev-vdW-DF2's lattice (a = 4.419 Å), and is 7.5 Å thick, with its lowest 50% of atoms held and Co and Si outermost. In rev-vdW-DF2 it had the lowest surface energy, by only 1 to 3%, of 29 endings of 6 low-index faces that aren't polar, each in its smallest cell, at chemical potentials midway between those of the film's equilibria with its two neighbouring solids. In rev-vdW-DF2's tests of this slab with Cl, CO and an adatom, a finer k-mesh than the energies' moved an energy of adsorption by up to 0.008 eV (0.5%), a wider cell (where the site was the same) by 0.005 eV (0.3%), and more held layers by 0.01 eV (0.7%), where the percentages are of those energies' mean size. The clean slab has no moment in rev-vdW-DF2, but r²SCAN+rVV10 has a magnetic state that is 20 meV an atom lower, which isn't used.", "method": "Plane-wave PAW DFT in our DFT code. rev-vdW-DF2 made the structures and vibrations, from starts that learned potentials proposed, and r²SCAN+rVV10, optB88-vdW and RPBE are single points on those structures. optB88-vdW is close kin to rev-vdW-DF2, so their agreement shows little. RPBE has no dispersion, so it binds large fragments too weakly, to the slab and to each other. A star marks what is adsorbed. Energies are electronic, with no zero-point energy unless they say so. PET-MAD ran with D3 dispersion. The slab is Co64Si64, with its lowest 64 atoms held, in a cell of 1.56 nm² by 27.5 Å, with a dipole correction. Its k-mesh is 2×2 shifted for structures and 2×2 shifted for energies, which are extrapolated from a Gaussian smearing of 0.2 eV. Each energy had a search for lower electronic states. rev-vdW-DF2's also tested for a magnet, and the other methods have spin only where it found one. In a bond or a structure the slab's atoms are marked (s) and the layer's (l), and z is from the slab's highest atom under the layer alone. Atoms count as bonded within 1.22 times the sum of their covalent radii plus 0.1 Å, and hollows of different stacking aren't told apart. Wavenumbers are with the slab held still, so by the reduced mass the stretch of a bond to one of its atoms is too low, by up to about half where that atom is much the lighter. The layer is held still too, so the stretch of a heavy atom's bond to one of its light atoms can be several times too low. The layer's copies are spectators, and whatever the equation names is added to them. Every structure has that same count, which stay whole on the slab but are arranged anew, and its energy is taken against the layer alone, as its own search arranged it, which needn't be the lowest way. What is added can squeeze the spectators into the rest of a small cell, which can cost more than on a wide face at this coverage. Only a metal atom that is added, bare or in a complex, may bond to spectators, and not if one of its ligands is their like. Any other bond to one counts as another species, and so as another step. Whether such a layer would form, or last at a process's temperature, isn't tested here.", "the_layer_alone_in_rev-vdW-DF2": {"copies_by_their_bonds": {"Cl to 1 Co and 1 Si": 6, "Cl to 1 Co": 2, "Cl to 1 Si": 2}}, "known_errors": ["Against 9 binding energies of H, O and small molecules on Ru, Rh and Ir, derived from measurements, the mean absolute error was 0.33 eV (29% of the mean size) in rev-vdW-DF2, 0.49 (43%) in r²SCAN+rVV10, 0.33 (29%) in optB88-vdW and 0.29 (25%) in RPBE. In rev-vdW-DF2, all of them were too strong. RPBE's error is mostly that of NH₃ and two alkanes, which it binds too weakly or not at all. In rev-vdW-DF2, 7 differences between them of over 0.2 eV (0.61 on average) were 25% off, and 100% had the right sign. So rev-vdW-DF2 missed our pass mark (0.2 eV and 25%, with differences under 50% off and 85% right in sign). Trends between faces are barely tested. No measured case had a halogen, a precursor or a large ligand, or was on Mo or a compound.", "In all 26 whole reactions that were checked against tabulated enthalpies (of metal halides, carbonyls and RuO₄), all four methods put the way from the gaseous precursor to the film too far uphill, by a mean 1.6 to 1.9 eV a molecule (47% to 57% of the mean size). Their spread doesn't show this error, and how it's shared among the steps is unknown.", "That check is of clean faces. Among spectators only two values were checked, water's binding among O on Ru and CO's barrier to burning among O on Rh (with 0.44 of a layer, against the measured 0.5), and the mean absolute error was 0.18 eV (20% of the mean size) in rev-vdW-DF2, 0.33 (37%) in r²SCAN+rVV10, 0.18 (21%) in optB88-vdW and 0.27 (30%) in RPBE. These are too few for a pass.", "A lower arrangement may exist. A fragment that is no step's reactant has seldom had such a start.", "Of 161 random states and tops on covered faces, a search twice as long from another seed found one lower by over 0.1 eV for 29 (18%), by 1.12 eV at most, and only a higher one for 25. It found one for 1 of the 2 that had none.", "In 14 random cases with no spin in the narrower cells, VASP's r²SCAN+rVV10 gave the saddles' heights over their two ends within 0.008 eV of this program's on average (1.0% of their mean size), and 0.04 eV at worst."], "search": "The learned potential PET-MAD relaxed 56 starts, and then 48 changes to the lowest. The starts brought the free molecule down onto the layer or into a hole in it, or took its poses from the clean face, so a lower form may lie behind a barrier. Another learned potential relaxed the lowest again. DFT relaxed 5 of the proposed structures.", "reaction": "Co(CH2CHCH2)(CO)3(g) → Co(CH2CHCH2)(CO)3*", "its_energy_eV": {"covered": {"rev-vdW-DF2": -0.64, "r²SCAN+rVV10": -0.88, "optB88-vdW": -0.69, "RPBE": 2.39, "range": "3.27 eV, 284% of their mean size (0.24 eV without RPBE)", "signs": "differ, but only by RPBE's"}, "clean": {"rev-vdW-DF2": -2.01, "r²SCAN+rVV10": -2.34, "optB88-vdW": -1.94, "RPBE": -0.17}}, "rise_from_the_clean_face_eV": {"rev-vdW-DF2": 1.37, "r²SCAN+rVV10": 1.47, "optB88-vdW": 1.26, "RPBE": 2.56, "range": "1.30 eV, 78% of their mean size (0.21 eV without RPBE)", "signs": "agree"}, "in_rev-vdW-DF2": {"bonded": "Co to 2 Co and 1 Si; C to 1 Co (×3); O to 1 Si", "bonded_on_the_clean_face": "Co to 2 Co and 1 Si; C to 1 Co (×2); C to 1 Co and 1 Si; O to 1 Si", "bonds_to_the_slab_Å": {"Co1–Si(s)": [2.15], "Co1–Co(s)": [2.57, 2.6], "C2–Co(s)": [2.08], "C10–Co(s)": [1.82], "O11–Si(s)": [1.8], "C14–Co(s)": [1.87]}, "own_bonds_Å": {"Co1–C5": 2.21, "C2–C5": 1.45, "Co1–C7": 2.07, "C5–C7": 1.42, "Co1–C10": 1.88, "C10–O11": 1.25, "Co1–C12": 1.78, "C12–O13": 1.15, "Co1–C14": 2.03, "C14–O15": 1.17}, "bader_charge_e": -1.05, "bader_charges_e": {"Co1": 0.32, "C2": -0.17, "C5": -0.09, "C7": -0.11, "C10": 0.47, "O11": -1.32, "C12": 0.95, "O13": -1.09, "C14": 0.8, "O15": -1.07}, "work_function_eV": {"the_layer_alone": 6.02, "with_it": 5.64}, "moment_of_the_cell_μB": 0.01, "to_the_nearest_spectators_Å": ["H3–Cl(l) 2.63", "O11–Cl(l) 2.87", "O11–Cl(l) 2.92"], "structure_Å": "Co1 0.00 0.00 1.36; C2 -1.43 2.63 1.68; H3 -2.32 3.22 1.93; H4 -0.53 3.26 1.68; C5 -1.29 1.42 2.47; H6 -2.22 0.90 2.70; C7 -0.11 1.03 3.15; H8 -0.22 0.32 3.98; H9 0.73 1.71 3.24; C10 1.18 1.32 0.73; O11 1.95 2.06 1.38; C12 -0.89 -1.34 2.14; O13 -1.38 -2.19 2.73; C14 1.69 -1.09 1.59; O15 2.33 -1.18 2.57; Co(s) 0.64 0.96 -0.97; Si(s) -1.03 -0.67 -0.40; Co(s) 1.38 -1.50 -0.21; Co(s) -1.74 1.69 -0.15; Si(s) 3.10 3.34 0.85; Cl(l) -4.60 1.92 1.90; Cl(l) 1.53 4.84 1.94; Cl(l) 4.25 3.39 2.60"}, "doubts": ["Some of these results are doubtful; see the notes after them."], "notes_on_the_results": {"doubts": ["Co(CH2CHCH2)(CO)3*, with the layer, moves an atom of the slab by about 1.6 Å, so it doesn't simply lie on the face as that was cut.", "Co(CH2CHCH2)(CO)3* has a moment, but r²SCAN+rVV10 would make the whole slab a magnet. So that method ran without spin, and its energy includes rev-vdW-DF2's change with spin, of -0.00 eV.", "Co(CH2CHCH2)(CO)3* on the clean face has a moment, but r²SCAN+rVV10 would make the whole slab a magnet. So that method ran without spin, and its energy includes rev-vdW-DF2's change with spin, of -0.00 eV.", "In rev-vdW-DF2 2 of 6 starts of Co(CH2CHCH2)(CO)3* on the clean face didn't stay as they were. The lowest of those became Co(CH2CHCH2)(CO)2* + CO*, 0.00 eV below the given state, which may be short-lived."]}, "run_times": ["a search for a fragment's layers with the learned potential PET-MAD (152 atoms): 6,152 s on 16 vCPUs (AMD EPYC).", "anneals by molecular dynamics, and relaxations with a learned potential, and not DFT (138 atoms): 116 s on one shared H100.", "relaxations with a learned potential, and not DFT, 2 runs (138 to 153 atoms): 2 s each on one shared H100.", "rev-vdW-DF2 relaxation of a slab in our DFT code, 10 runs (138 to 153 atoms): 131 to 3,088 s each on 16 vCPUs (AMD EPYC, Intel Xeon).", "rev-vdW-DF2 single point on a slab in our DFT code, with a search for lower electronic states, 7 runs (138 to 153 atoms): 54 to 2,006 s each on 16 vCPUs (AMD EPYC, Intel Xeon).", "a search for a fragment's poses with the learned potential PET-MAD (143 atoms): 3,067 s on 16 vCPUs (AMD EPYC).", "a search for a fragment's poses among spectators with the learned potential PET-MAD (153 atoms): 2,754 s on 16 vCPUs (Intel Xeon).", "r²SCAN+rVV10 single point on a slab in our DFT code, with a search for lower electronic states, 3 runs (138 to 153 atoms): 315 to 452 s each on 16 vCPUs (AMD EPYC, Intel Xeon).", "optB88-vdW single point on a slab in our DFT code, with a search for lower electronic states, 3 runs (138 to 153 atoms): 100 to 1,338 s each on 16 vCPUs (AMD EPYC, Intel Xeon).", "RPBE single point on a slab in our DFT code, with a search for lower electronic states, 3 runs (138 to 153 atoms): 64 to 1,215 s each on 16 vCPUs (AMD EPYC, Intel Xeon).", "rev-vdW-DF2 force constants of an adsorbate by finite differences in our DFT code, 3 runs (153 atoms): 1,679 to 6,481 s each on 16 vCPUs (AMD EPYC, Intel Xeon).", "rev-vdW-DF2 relaxation with a molecule's height held in our DFT code, with the learned potential PET-MAD choosing the steps, 2 runs (153 atoms): 1,207 to 5,991 s each on 16 vCPUs (AMD EPYC, Intel Xeon)."]}